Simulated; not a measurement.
{"formula": "Sc5ZrIn4", "space_group": "P4/mmm", "property": "plasma frequency and Fermi velocity", "method": {"name": "r²SCAN", "program": "The DFT code and BoltzTraP2 26.3.1", "known_error": "In our tests on 28 metals, its plasma frequencies missed the measured ones by 13% in the median and were mostly too high, most of all in the magnets Fe and FeSn, at 1.7 and 2.6 times the measured."}, "notes": ["BoltzTraP2 interpolated the bands from 600 irreducible k-points. The sums over the Fermi surface are at 300 K, without spin–orbit coupling. The plasma frequency is Drude's, unscreened. All electrons are taken to have one mean free path λ, which isn't calculated. Correlations that make electrons heavier are left out.", "These are the figures of the magnetic order that is given, and can change much with that order.", "The remaining notes are on the crystal's structure and ground state.", "r²SCAN can give a metal moments that are too large, or that the real one lacks, and can choose the wrong order."], "caution": "The crystal's structure or ground state is in some doubt; see the notes after the results.", "values": {"plasma_frequency_eV": 3.02, "rms_fermi_velocity_1e5_m_per_s": 3.52, "resistivity_times_mean_free_path_1e-16_ohm_m2": 22.0, "lowest_plasma_frequency_eV": 1.55, "highest_plasma_frequency_eV": 3.53, "resistivity_times_mean_free_path_along_best_axis_1e-16_ohm_m2": 16.6, "resistivity_times_mean_free_path_along_worst_axis_1e-16_ohm_m2": 62.5, "spin_polarisation_of_current_percent": -13}, "structure": {"cell": {"a": 3.195, "c": 22.164}, "sites": [["Sc", "1a", 0, 0, 0], ["Sc", "2g", 0, 0, 0.1986], ["Sc", "2g", 0, 0, 0.3965], ["Zr", "1d", 0.5, 0.5, 0.5], ["In", "2h", 0.5, 0.5, 0.0988], ["In", "2h", 0.5, 0.5, 0.2955]], "relaxed_in": "r²SCAN", "starting_structure": "a calculated one from the Alexandria database"}, "ground_state": {"method": "r²SCAN", "program": "dft", "energy_above_hull_meV_per_atom": 49, "magnetic_order": "ferrimagnetic", "kind_of_order_is_decided_in_this_method": false}, "notes_on_the_results": {"notes": ["The plasma frequency is 3.53 eV in the ab plane and 1.55 along c, with a root mean square of 3.02.", "The resistivity times λ is 16.6 × 10⁻¹⁶ Ω m² in the ab plane and 62.5 along c, with a harmonic mean of 22.0.", "The mean plasma frequency is 1.99 eV for the majority spin and 2.27 eV for the minority spin, which add in squares. In these sums the two spins have 0.33 and 0.31 states per eV and atom, with root-mean-square velocities of 3.23 and 3.80 × 10⁵ m/s. With one relaxation time, the current's spin polarisation is 13%, in favour of the minority spin.", "The remaining notes are on the crystal's structure and ground state.", "The magnetic order is undecided, since the lowest states are too close to rank with confidence."]}, "run_times": {"this_property": ["r²SCAN single point with band energies, 7 runs (10 atoms, 484 k-points, spin-polarised): from 18 s (bands at 57 k-points) to 43 s (bands at 600 k-points) on 16 vCPUs (AMD EPYC), summing to 3.3 min.", "BoltzTraP2, band interpolation and Boltzmann transport, 4 runs (10 atoms, 18 bands): from 9 s (57 irreducible k-points) to 13 s (600 irreducible k-points) on 4 vCPUs (AMD EPYC), summing to 45 s.", "Together these used 56 vCPU-minutes."]}}